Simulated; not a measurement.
{"formula": "MgCu4Zn2", "space_group": "I4/mmm", "property": "relaxed structure and formation energy", "method": {"name": "r²SCAN", "program": "dft", "known_error": "On alloys and other crystals with few anions or none in our tests, it missed measured formation enthalpies by 0.05 eV per atom and volumes by 1.5% on average. Its competing phases and elements may have used any of our builds. Put on one zero, their energies agreed within 0.13 meV per atom in nine of ten, but about one magnetic run in fifty ended in another state."}, "notes": ["A learned potential took the relaxation's first steps, and DFT finished it. No distortion of lower symmetry was looked for, except any that an order of spins or orbitals brings, so the crystal may be unstable against one.", "The hull is built from a list of measured and predicted phases of these elements, in the same method. Most of those were relaxed by a learned potential and then loosely by DFT, which in a few left the potential's cell as it was.", "In our tests the cohesive energies of 22 transition metals missed by 0.4 eV per atom on average, and a compound carries its elements' errors in proportion.", "The states at the Fermi level are averaged over about 0.1 eV.", "The formation energy is relative to hcp Mg, fcc Cu and hcp Zn.", "Our list of phases has no other structure of this formula, so none was compared."], "values": {"formation_energy_eV_per_atom": -0.049, "energy_above_hull_meV_per_atom": 83, "cohesive_energy_eV_per_atom": 2.94, "band_gap_eV": 0.0, "states_at_fermi_level_per_eV_per_atom": 0.31, "unenhanced_sommerfeld_coefficient_mJ_per_K2_per_mol_of_atoms": 0.72, "density_g_per_cm3": 7.19, "volume_Å3_per_atom": 13.5, "magnetic_order": "none", "dimensions_of_bonding": 3, "is_polar": false, "nearest_neighbours_Å": {"Zn–Zn": 2.42, "Cu–Cu": 2.44, "Mg–Cu": 2.69}, "neighbours": {"Mg": "12 Cu (4 at 2.69 and 8 at 2.97 Å)", "Cu": "4 Cu (2 at 2.44 and 2 at 2.61 Å), 4 Zn at 2.56 Å and 3 Mg (1 at 2.69 and 2 at 2.97 Å)", "Zn": "2 Zn at 2.42 Å and 8 Cu at 2.56 Å"}, "shortest_distances_of_other_pairs_Å": {"Mg–Zn": 3.35}, "lowest_mixture_of_other_formulas": [{"formula": "Cu3Zn", "space_group": "Pm-3m", "share_of_atoms": 0.571, "formation_energy_eV_per_atom": -0.076, "structure_is_by_analogy": true}, {"formula": "MgCuZn", "space_group": "Imma", "share_of_atoms": 0.429, "formation_energy_eV_per_atom": -0.208, "structure_is_from": "the Materials Project"}], "energy_above_that_mixture_meV_per_atom": 83}, "structure": {"cell": {"a": 6.246, "c": 4.844}, "sites": [["Mg", "2a", 0, 0, 0], ["Cu", "8h", 0.3049, 0.3049, 0], ["Zn", "4d", 0, 0.5, 0.25]], "relaxed_in": "r²SCAN", "before_relaxation": {"source": "a calculated one from the Alexandria database", "space_group": "I4/mmm", "cell": {"a": 6.317, "c": 4.934}, "sites": [["Mg", "2a", 0, 0, 0], ["Cu", "8h", 0.304, 0.304, 0], ["Zn", "4d", 0, 0.5, 0.25]]}}, "notes_on_the_results": {"notes": ["No lower state came from starting with parallel spins."]}, "run_times": {"relaxation_and_ground_state": ["The learned potential PET-MAD, first guess at the structure, which DFT may not use (7 atoms): 9 s on 4 vCPUs (AMD EPYC).", "r²SCAN single point, 5 runs (7 atoms): from 6 s (320 k-points, light settings) to 13 s (10×10×10 k-mesh) on 4 vCPUs (Intel Xeon), summing to 44 s.", "r²SCAN relaxation (7 atoms, 8×8×8 k-mesh, 5 steps): 11 s on 4 vCPUs (AMD EPYC).", "r²SCAN relaxation (7 atoms, 10×10×10 k-mesh, 4 steps): 10 s on 16 vCPUs (AMD EPYC).", "r²SCAN single point with band energies (7 atoms, 8×8×8 k-mesh, bands at 248 k-points): 21 s on 4 vCPUs (Intel Xeon).", "Together these used 8.3 vCPU-minutes."]}}